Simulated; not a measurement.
{"formula": "MgNiB4", "space_group": "Pbam", "property": "Bader charges", "method": {"name": "r²SCAN, with Bader's analysis of the density", "program": "our DFT code", "known_error": "In our tests on over 100 crystals, our DFT code's and VASP's mean charges of an element differed by 0.01 e in the median, and by about 0.3 e at most, in perchlorates, where our DFT code's match a calculation with all the electrons."}, "notes": ["Sites are numbered by element in the order of the structure's list, and are given only where an element's atoms differ by 0.05 e or more.", "A Bader charge is not an oxidation state: in a salt it's usually smaller, and in an alloy it also counts how the atoms share the space.", "Our own script averages the atoms' charges, and gives any maximum of the density on a bond between two like atoms of a non-metal or metalloid to those atoms.", "Electrons between the atoms, as in an electride, count as an atom's unless the density has a maximum there."], "structure": {"cell": {"a": 5.8, "b": 11.153, "c": 3.196}, "sites": [["Mg", "4g", 0.1272, 0.1512, 0], ["Ni", "4g", 0.1387, 0.4108, 0], ["B", "4h", 0.0136, 0.6948, 0.5], ["B", "4h", 0.1143, 0.5504, 0.5], ["B", "4h", 0.1372, 0.9706, 0.5], ["B", "4h", 0.2084, 0.8145, 0.5]], "relaxed_in": "r²SCAN", "starting_structure": "a calculated one from the Open Quantum Materials Database"}, "values": {"mean_charges_e": {"Mg": 1.72, "Ni": 0.25, "B": -0.49}, "charges_of_unlike_sites_e": {"B1": -0.49, "B2": -0.57, "B3": -0.42, "B4": -0.49}, "mean_basin_volumes_Å3": {"Mg": 5.0, "Ni": 9.7, "B": 9.2}}, "ground_state": {"method": "r²SCAN", "program": "our DFT code", "energy_above_hull_meV_per_atom": 61, "magnetic_order": "none"}, "run_times": {"this_property": ["Our DFT code, r²SCAN single point with Bader charges (24 atoms, 396 k-points): 34 s on 16 vCPUs (Intel Xeon)."]}}